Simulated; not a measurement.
{"formula": "LiAsF6·H2O", "space_group": "Imma", "property": "infrared spectrum", "method": {"name": "r²SCAN, from the harmonic vibrations at Γ and the Born charges", "program": "dft", "known_error": "In our tests of r²SCAN on 200 measured infrared and Raman lines of 41 crystals, half of the frequencies were within 1.6% and nine in ten within 7%, soft ones worst, but no intensity was compared with a measurement."}, "notes": ["By symmetry, the optical modes are 8Ag + 5B1g + 6B2g + 8B3g, seen in Raman spectra alone; 11B1u + 10B2u + 8B3u, seen in infrared spectra alone; and 7Au, seen in neither.", "Only a few kinds of bond are examined in naming a mode's motion, so it may also stretch others.", "The lines are at their harmonic, transverse frequencies. Stability away from Γ wasn't calculated. Intensities are areas, averaged over directions and for a mole of the formula as it's written. A relative one has the largest as 100, and is null where symmetry forbids the line. Brackets give the direction of the field that is absorbed. Only the main shares of the kinetic energy are given.", "Harmonic stretches of bonds to H lie several per cent above the real ones.", "The remaining notes are on the crystal's structure and ground state.", "The gap of a halide in r²SCAN is typically 25 to 35% too narrow, by our tests."], "caution": "Some of these results are doubtful; see the notes after them.", "values": {"infrared_active_lines": 29, "strongest_line_cm-1": 630, "its_intensity_km_per_mol": 660, "total_intensity_km_per_mol": 3525, "highest_polar_longitudinal_frequency_cm-1": 3751, "lines": [{"frequency_cm-1": 46, "symmetry": "B1g", "relative_intensity": null, "raman_active": true, "kinetic_energy": "F 100%", "motion": "turns AsF₆ groups"}, {"frequency_cm-1": 77, "symmetry": "B3g", "relative_intensity": null, "raman_active": true, "kinetic_energy": "F 96%", "motion": "turns AsF₆ groups"}, {"frequency_cm-1": 78, "symmetry": "B2u (∥ b)", "relative_intensity": 0, "raman_active": false, "kinetic_energy": "F 58%, As 39%", "motion": "shifts AsF₆ groups"}, {"frequency_cm-1": 78, "symmetry": "Au", "relative_intensity": null, "raman_active": false, "kinetic_energy": "F 57%, As 42%", "motion": "shifts AsF₆ groups"}, {"frequency_cm-1": 80, "symmetry": "B2g", "relative_intensity": null, "raman_active": true, "kinetic_energy": "F 100%", "motion": "turns AsF₆ groups"}, {"frequency_cm-1": 91, "symmetry": "B1u (∥ c)", "relative_intensity": 1, "raman_active": false, "kinetic_energy": "F 54%, As 39%", "motion": "shifts AsF₆ groups"}, {"frequency_cm-1": 101, "symmetry": "Ag", "relative_intensity": null, "raman_active": true, "kinetic_energy": "F 100%", "motion": "turns AsF₆ groups"}, {"frequency_cm-1": 106, "symmetry": "B1g", "relative_intensity": null, "raman_active": true, "kinetic_energy": "F 100%", "motion": "turns AsF₆ groups"}, {"frequency_cm-1": 120, "symmetry": "B2g", "relative_intensity": null, "raman_active": true, "kinetic_energy": "F 100%", "motion": "turns AsF₆ groups"}, {"frequency_cm-1": 156, "symmetry": "B1u (∥ c)", "relative_intensity": 4, "raman_active": false, "kinetic_energy": "O 63%", "motion": "shifts H₂O groups"}, {"frequency_cm-1": 162, "symmetry": "B3u (∥ a)", "relative_intensity": 7, "raman_active": false, "kinetic_energy": "O 49%, Li 26%", "motion": "shifts H₂O groups"}, {"frequency_cm-1": 180, "symmetry": "B2u (∥ b)", "relative_intensity": 3, "raman_active": false, "kinetic_energy": "O 69%, H 19%", "motion": "shifts H₂O groups"}, {"frequency_cm-1": 191, "symmetry": "B3g", "relative_intensity": null, "raman_active": true, "kinetic_energy": "O 77%, H 18%", "motion": "shifts H₂O groups"}, {"frequency_cm-1": 196, "symmetry": "Ag", "relative_intensity": null, "raman_active": true, "kinetic_energy": "O 88%", "motion": "shifts H₂O groups"}, {"frequency_cm-1": 213, "symmetry": "B2g", "relative_intensity": null, "raman_active": true, "kinetic_energy": "O 90%", "motion": "shifts H₂O groups"}, {"frequency_cm-1": 222, "symmetry": "Au", "relative_intensity": null, "raman_active": false, "kinetic_energy": "F 95%", "motion": "bends AsF₆ groups"}, {"frequency_cm-1": 228, "symmetry": "B3u (∥ a)", "relative_intensity": 3, "raman_active": false, "kinetic_energy": "F 73%, Li 23%", "motion": "bends AsF₆ groups"}, {"frequency_cm-1": 238, "symmetry": "B2u (∥ b)", "relative_intensity": 6, "raman_active": false, "kinetic_energy": "F 77%, Li 18%", "motion": "bends AsF₆ groups"}, {"frequency_cm-1": 245, "symmetry": "Au", "relative_intensity": null, "raman_active": false, "kinetic_energy": "F 63%, Li 35%", "motion": "bends AsF₆ groups"}, {"frequency_cm-1": 245, "symmetry": "B3u (∥ a)", "relative_intensity": 3, "raman_active": false, "kinetic_energy": "F 87%", "motion": "bends AsF₆ groups"}, {"frequency_cm-1": 251, "symmetry": "B1u (∥ c)", "relative_intensity": 0, "raman_active": false, "kinetic_energy": "F 92%", "motion": "bends AsF₆ groups"}, {"frequency_cm-1": 272, "symmetry": "B3u (∥ a)", "relative_intensity": 21, "raman_active": false, "kinetic_energy": "F 45%, Li 43%"}, {"frequency_cm-1": 273, "symmetry": "Au", "relative_intensity": null, "raman_active": false, "kinetic_energy": "F 56%, Li 40%", "motion": "bends AsF₆ groups"}, {"frequency_cm-1": 273, "symmetry": "B2u (∥ b)", "relative_intensity": 22, "raman_active": false, "kinetic_energy": "Li 50%, F 35%"}, {"frequency_cm-1": 289, "symmetry": "B1u (∥ c)", "relative_intensity": 9, "raman_active": false, "kinetic_energy": "Li 70%, F 24%"}, {"frequency_cm-1": 298, "symmetry": "B3u (∥ a)", "relative_intensity": 18, "raman_active": false, "kinetic_energy": "Li 66%, O 28%"}, {"frequency_cm-1": 347, "symmetry": "B3g", "relative_intensity": null, "raman_active": true, "kinetic_energy": "F 100%", "motion": "bends AsF₆ groups"}, {"frequency_cm-1": 353, "symmetry": "B1g", "relative_intensity": null, "raman_active": true, "kinetic_energy": "F 100%", "motion": "bends AsF₆ groups"}, {"frequency_cm-1": 359, "symmetry": "B3g", "relative_intensity": null, "raman_active": true, "kinetic_energy": "F 92%", "motion": "bends AsF₆ groups"}, {"frequency_cm-1": 361, "symmetry": "Ag", "relative_intensity": null, "raman_active": true, "kinetic_energy": "F 100%", "motion": "bends AsF₆ groups"}, {"frequency_cm-1": 363, "symmetry": "B1u (∥ c)", "relative_intensity": 4, "raman_active": false, "kinetic_energy": "F 46%, Li 28%, As 22%", "motion": "bends AsF₆ groups"}, {"frequency_cm-1": 365, "symmetry": "B2u (∥ b)", "relative_intensity": 25, "raman_active": false, "kinetic_energy": "F 53%, As 27%, H 19%", "motion": "bends AsF₆ groups"}, {"frequency_cm-1": 368, "symmetry": "B2g", "relative_intensity": null, "raman_active": true, "kinetic_energy": "F 100%", "motion": "bends AsF₆ groups"}, {"frequency_cm-1": 374, "symmetry": "Ag", "relative_intensity": null, "raman_active": true, "kinetic_energy": "F 100%", "motion": "bends AsF₆ groups"}, {"frequency_cm-1": 400, "symmetry": "B3u (∥ a)", "relative_intensity": 12, "raman_active": false, "kinetic_energy": "F 51%, As 27%, Li 19%", "motion": "bends AsF₆ groups"}, {"frequency_cm-1": 400, "symmetry": "B2u (∥ b)", "relative_intensity": 1, "raman_active": false, "kinetic_energy": "F 61%, As 27%", "motion": "bends AsF₆ groups"}, {"frequency_cm-1": 406, "symmetry": "B1u (∥ c)", "relative_intensity": 29, "raman_active": false, "kinetic_energy": "Li 59%, F 23%"}, {"frequency_cm-1": 409, "symmetry": "Au", "relative_intensity": null, "raman_active": false, "kinetic_energy": "F 56%, As 26%", "motion": "bends AsF₆ groups"}, {"frequency_cm-1": 420, "symmetry": "B1u (∥ c)", "relative_intensity": 2, "raman_active": false, "kinetic_energy": "F 54%, Li 25%, As 21%", "motion": "bends AsF₆ groups"}, {"frequency_cm-1": 448, "symmetry": "B3g", "relative_intensity": null, "raman_active": true, "kinetic_energy": "H 78%", "motion": "turns H₂O groups"}, {"frequency_cm-1": 487, "symmetry": "B2u (∥ b)", "relative_intensity": 29, "raman_active": false, "kinetic_energy": "H 52%, F 21%", "motion": "turns H₂O groups"}, {"frequency_cm-1": 540, "symmetry": "B1g", "relative_intensity": null, "raman_active": true, "kinetic_energy": "F 86%", "motion": "stretches As–F antisymmetrically"}, {"frequency_cm-1": 560, "symmetry": "B2g", "relative_intensity": null, "raman_active": true, "kinetic_energy": "F 77%, H 22%", "motion": "stretches As–F antisymmetrically"}, {"frequency_cm-1": 580, "symmetry": "Ag", "relative_intensity": null, "raman_active": true, "kinetic_energy": "F 100%", "motion": "stretches As–F antisymmetrically"}, {"frequency_cm-1": 585, "symmetry": "B3g", "relative_intensity": null, "raman_active": true, "kinetic_energy": "F 98%", "motion": "stretches As–F antisymmetrically"}, {"frequency_cm-1": 608, "symmetry": "Au", "relative_intensity": null, "raman_active": false, "kinetic_energy": "H 57%, F 33%", "motion": "turns H₂O groups"}, {"frequency_cm-1": 621, "symmetry": "B1g", "relative_intensity": null, "raman_active": true, "kinetic_energy": "H 86%", "motion": "turns H₂O groups"}, {"frequency_cm-1": 630, "symmetry": "B3u (∥ a)", "relative_intensity": 100, "raman_active": false, "kinetic_energy": "H 51%, F 33%"}, {"frequency_cm-1": 676, "symmetry": "B3g", "relative_intensity": null, "raman_active": true, "kinetic_energy": "F 100%", "motion": "stretches As–F symmetrically"}, {"frequency_cm-1": 680, "symmetry": "Ag", "relative_intensity": null, "raman_active": true, "kinetic_energy": "F 100%", "motion": "stretches As–F symmetrically"}, {"frequency_cm-1": 681, "symmetry": "B2u (∥ b)", "relative_intensity": 38, "raman_active": false, "kinetic_energy": "F 68%, As 29%", "motion": "stretches As–F antisymmetrically"}, {"frequency_cm-1": 684, "symmetry": "B2g", "relative_intensity": null, "raman_active": true, "kinetic_energy": "H 69%, F 22%", "motion": "turns H₂O groups"}, {"frequency_cm-1": 687, "symmetry": "B1u (∥ c)", "relative_intensity": 3, "raman_active": false, "kinetic_energy": "F 69%, As 29%", "motion": "stretches As–F antisymmetrically"}, {"frequency_cm-1": 690, "symmetry": "B1u (∥ c)", "relative_intensity": 46, "raman_active": false, "kinetic_energy": "F 71%, As 29%", "motion": "stretches As–F antisymmetrically"}, {"frequency_cm-1": 700, "symmetry": "B2u (∥ b)", "relative_intensity": 2, "raman_active": false, "kinetic_energy": "F 66%, As 31%", "motion": "stretches As–F antisymmetrically"}, {"frequency_cm-1": 708, "symmetry": "B3u (∥ a)", "relative_intensity": 0, "raman_active": false, "kinetic_energy": "F 41%, H 33%, As 18%", "motion": "stretches As–F antisymmetrically"}, {"frequency_cm-1": 722, "symmetry": "Au", "relative_intensity": null, "raman_active": false, "kinetic_energy": "F 41%, H 34%, As 22%", "motion": "stretches As–F antisymmetrically"}, {"frequency_cm-1": 1648, "symmetry": "B1u (∥ c)", "relative_intensity": 22, "raman_active": false, "kinetic_energy": "H 93%", "motion": "bends H₂O groups"}, {"frequency_cm-1": 1650, "symmetry": "Ag", "relative_intensity": null, "raman_active": true, "kinetic_energy": "H 93%", "motion": "bends H₂O groups"}, {"frequency_cm-1": 3672, "symmetry": "B1u (∥ c)", "relative_intensity": 40, "raman_active": false, "kinetic_energy": "H 96%", "motion": "stretches O–H symmetrically"}, {"frequency_cm-1": 3673, "symmetry": "Ag", "relative_intensity": null, "raman_active": true, "kinetic_energy": "H 96%", "motion": "stretches O–H symmetrically"}, {"frequency_cm-1": 3734, "symmetry": "B2u (∥ b)", "relative_intensity": 84, "raman_active": false, "kinetic_energy": "H 93%", "motion": "stretches O–H antisymmetrically"}, {"frequency_cm-1": 3738, "symmetry": "B3g", "relative_intensity": null, "raman_active": true, "kinetic_energy": "H 93%", "motion": "stretches O–H antisymmetrically"}]}, "structure": {"cell": {"a": 7.406, "b": 10.491, "c": 6.13}, "sites": [["Li", "4c", 0.25, 0.25, 0.25], ["H", "8h", 0, 0.1766, 0.5142], ["As", "4a", 0, 0, 0], ["O", "4e", 0, 0.25, 0.418], ["F", "8h", 0, 0.0293, 0.7221], ["F", "16j", 0.1663, 0.1157, 0.035]], "relaxed_in": "r²SCAN", "starting_structure": "a measured one from the Crystallography Open Database"}, "ground_state": {"method": "r²SCAN", "program": "dft", "energy_above_hull_meV_per_atom": 0, "magnetic_order": "none"}, "notes_on_the_results": {"notes": ["The second strongest line, at 3734 cm⁻¹, is 84% as strong as the strongest, so a small error could make them change places.", "The Born charges, as means over directions and each element's atoms, are 1.14 for Li, 0.49 for H, 3.90 for As, −0.86 for O and −0.86 for F. A line's dipole needn't follow from the mean Born charges, since their principal values run from −1.36 to −0.58 for F."]}, "run_times": {"this_property": ["r²SCAN DFPT Γ-point phonons, permittivity and Born charges with their ground state (22 atoms, 45 k-points, further k-points of its own for the field's response): 22 s on 16 vCPUs (AMD EPYC)."]}}